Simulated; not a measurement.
{"formula": "C32H26O6", "space_group": "P-1", "property": "spin–orbit splittings at the band edges", "method": {"name": "r²SCAN with spin–orbit coupling", "program": "dft", "known_error": "In our tests on 11 semiconductors with no atom heavier than tellurium, r²SCAN's split-off energies were typically 5% under the measured ones (in Carrier and Wei, arXiv:cond-mat/0403409), while its gaps are usually too narrow, and its spin splittings have had only one test against measurement (Sakano et al., arXiv:1205.3005)."}, "notes": ["The bands, and so the gap, were made self-consistent with spin–orbit coupling, with no atom moved.", "The crystal has an inversion, which with time reversal keeps every level twofold, so no band's spins are split.", "Coordinates of k are in the reciprocal axes of the conventional cell.", "The remaining notes are on the crystal's structure and ground state.", "In a crystal of molecules, the gap in r²SCAN+rVV10 was typically 35 to 45% narrower than by G₀W₀ in our tests."], "structure": {"cell": {"a": 7.352, "b": 8.17, "c": 10.553, "alpha": 68.69, "beta": 74.6, "gamma": 87.7}, "sites": [["C", "2i", 0.0226, 0.3403, 0.3739], ["C", "2i", 0.0375, 0.2928, 0.5103], ["C", "2i", 0.1192, 0.2523, 0.2873], ["C", "2i", 0.156, 0.1606, 0.5595], ["C", "2i", 0.1661, 0.1066, 0.7068], ["C", "2i", 0.1841, 0.8432, 0.914], ["C", "2i", 0.2325, 0.1166, 0.338], ["C", "2i", 0.2286, 0.6705, 0.9711], ["C", "2i", 0.2365, 0.9307, 0.7674], ["C", "2i", 0.2574, 0.0739, 0.4735], ["C", "2i", 0.3111, 0.0592, 0.1248], ["C", "2i", 0.3265, 0.5841, 0.8838], ["C", "2i", 0.3376, 0.8479, 0.6779], ["C", "2i", 0.3817, 0.6722, 0.7375], ["C", "2i", 0.399, 0.9466, 0.5218], ["C", "2i", 0.475, 0.5797, 0.2994], ["H", "2i", 0.0418, 0.6458, 0.4188], ["H", "2i", 0.0661, 0.5548, 0.6665], ["H", "2i", 0.1006, 0.2873, 0.1824], ["H", "2i", 0.1028, 0.9079, 0.9816], ["H", "2i", 0.1656, 0.0694, 0.1175], ["H", "2i", 0.1836, 0.6006, 0.0844], ["H", "2i", 0.394, 0.1824, 0.0552], ["H", "2i", 0.3574, 0.448, 0.9299], ["H", "2i", 0.3715, 0.9516, 0.0936], ["H", "2i", 0.3769, 0.5886, 0.2355], ["H", "2i", 0.4043, 0.612, 0.3911], ["H", "2i", 0.4225, 0.8549, 0.4664], ["H", "2i", 0.4005, 0.3302, 0.7628], ["O", "2i", 0.1051, 0.1963, 0.779], ["O", "2i", 0.322, 0.0163, 0.2654], ["O", "2i", 0.4726, 0.5969, 0.6452]], "relaxed_in": "r²SCAN+rVV10", "starting_structure": "a measured one from the Crystallography Open Database"}, "values": {"r²SCAN_gap_without_the_coupling_eV": 2.22, "r²SCAN_gap_with_the_coupling_eV": 2.22, "valence_top_at": "zone-boundary point k = (0.5, 0, 0)", "conduction_bottom_at": "zone-boundary point k = (0.5, 0, 0.5)", "valence_spin_splitting_meV": 0, "valence_spin_splitting_coefficient_α_eV_Å": 0, "conduction_spin_splitting_meV": 0, "conduction_spin_splitting_coefficient_α_eV_Å": 0}, "ground_state": {"method": "r²SCAN+rVV10", "program": "dft", "energy_above_hull_meV_per_atom": 215, "magnetic_order": "none"}, "notes_on_the_results": {"notes": ["Without the coupling, neither edge is a threefold level that lies clear of the other bands, so no split-off energy is given.", "The remaining notes are on the crystal's structure and ground state.", "Its volume ends 6% smaller than in the measured structure from which it began. The calculation leaves out thermal and zero-point expansion."]}, "run_times": {"this_property": ["r²SCAN single point, 2 runs (64 atoms): 8 s (18 k-points) and 34 s (72 k-points) on 16 vCPUs (Intel Xeon).", "r²SCAN single point with band energies, 3 runs (64 atoms, 18 k-points): from 13 s (bands at 85 k-points) to 14 s (bands at 30 k-points) on 16 vCPUs (AMD EPYC), summing to 41 s.", "r²SCAN+SOC single point with band energies (64 atoms, 18 k-points, with a search for the band edges over many further k-points): 14 s on 16 vCPUs (AMD EPYC).", "Together these used 26 vCPU-minutes."]}}